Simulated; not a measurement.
{"formula": "C11H11CaNO7", "space_group": "P-1", "property": "relaxed structure and formation energy", "method": {"name": "r²SCAN+rVV10", "program": "dft", "known_error": "On molecular and organic crystals with hydrogen in our tests, none with a Hubbard U, it put 14 formation energies 0.1 eV per atom below their measured enthalpies, and made volumes 5% too small, on average. Its competing phases and elements may have used one too. Put on one zero, their energies agreed within 0.13 meV per atom in nine of ten, but about one magnetic run in fifty ended in another state."}, "notes": ["The hull is built from a list of measured and predicted phases of these elements, in the same method. Most of those were relaxed by a learned potential and then loosely by DFT, which in a few left the potential's cell as it was.", "The formation energy leaves out zero-point energy, which matters with so much hydrogen.", "An organic compound can lie far above the hull and still keep, since its bonds change only over high barriers.", "The groups are judged by their atoms' distances, and leave out bonds to metals.", "A label such as C1 counts that element's sites, in the structure's order.", "The formation energy is relative to fcc Ca, graphite, O₂ molecules, N₂ molecules and H₂ molecules.", "Our list of phases has no other structure of this formula, so none was compared.", "The gap in r²SCAN+rVV10 is typically 20 to 30% too narrow, by our tests."], "caution": "Some of these results are doubtful; see the notes after them.", "values": {"formation_energy_eV_per_atom": -0.7, "energy_above_hull_meV_per_atom": 165, "cohesive_energy_eV_per_atom": 5.13, "band_gap_eV": 2.26, "gap_is_direct": false, "least_direct_gap_eV": 2.27, "density_g_per_cm3": 1.71, "volume_Å3_per_atom": 9.68, "magnetic_order": "none", "covalent_groups_of_non_metals_per_formula_unit": {"C3H7NO": 1, "C8H4O6": 1}, "dimensions_of_bonding": 3, "is_polar": false, "nearest_neighbours_Å": {"O–H": 0.99, "C–H": 1.08, "C–O": 1.24, "C–N": 1.33, "C–C": 1.39, "Ca–O": 2.28}, "neighbours": {"Ca": "7 O at 2.28 to 2.59 Å", "C1": "1 H at 1.10 Å, 1 O at 1.24 Å and 1 N at 1.33 Å (O–C–N 125°)", "C2 and C9": "2 O at 1.25 to 1.28 Å (121 to 124° apart) and 1 C at 1.48 to 1.49 Å", "C3 and C4": "3 H at 1.09 Å and 1 N at 1.45 Å", "C5 and C8": "1 O at 1.35 to 1.36 Å and 2 C at 1.39 to 1.41 Å", "C6 and C11": "3 C at 1.39 to 1.49 Å", "C7 and C10": "1 H at 1.08 Å and 2 C at 1.39 Å (C–C–C 121 to 122°)", "O1, O2, O6 and O7": "1 C at 1.24 to 1.28 Å and 1 Ca at 2.28 to 2.47 Å", "O3": "1 C at 1.26 Å and 2 Ca at 2.33 and 2.59 Å", "O4": "1 H at 0.99 Å and 1 C at 1.35 Å", "O5": "1 H at 1.01 Å, 1 C at 1.36 Å and 1 Ca at 2.46 Å", "N": "3 C (1 at 1.33 and 2 at 1.45 Å)", "H1, H4, H5, H6, H7, H8, H9, H10 and H11": "1 C at 1.08 to 1.10 Å", "H2 and H3": "1 O at 0.99 to 1.01 Å, facing 1 O at 1.55 to 1.66 Å (O–H···O 149 to 153°)"}, "shortest_distances_of_other_pairs_Å": {"Ca–C": 2.84, "Ca–Ca": 3.96}, "lowest_mixture_of_other_formulas": [{"formula": "CaCO3·6H2O", "space_group": "C2/c", "share_of_atoms": 0.371, "formation_energy_eV_per_atom": -1.38, "structure_is_from": "the Materials Project"}, {"formula": "C", "share_of_atoms": 0.323}, {"formula": "NH3·H2O", "space_group": "Pbca", "share_of_atoms": 0.226, "formation_energy_eV_per_atom": -0.675}, {"formula": "CaCO3", "space_group": "Pnma", "share_of_atoms": 0.081, "formation_energy_eV_per_atom": -2.484, "structure_is_from": "the Materials Project"}], "energy_above_that_mixture_meV_per_atom": 165}, "structure": {"cell": {"a": 8.203, "b": 8.704, "c": 9.657, "alpha": 65.47, "beta": 78.49, "gamma": 74.1}, "sites": [["Ca", "2i", 0.1707, 0.1378, 0.4666], ["C", "2i", 0.0413, 0.7126, 0.8484], ["C", "2i", 0.1754, 0.7391, 0.4435], ["C", "2i", 0.2628, 0.6198, 0.0159], ["C", "2i", 0.2526, 0.4487, 0.8692], ["C", "2i", 0.3316, 0.0206, 0.9735], ["C", "2i", 0.344, 0.618, 0.469], ["C", "2i", 0.366, 0.0299, 0.1045], ["C", "2i", 0.371, 0.4558, 0.4581], ["C", "2i", 0.4394, 0.9629, 0.7322], ["C", "2i", 0.4737, 0.6599, 0.5112], ["C", "2i", 0.4684, 0.9875, 0.8683], ["O", "2i", 0.0388, 0.2984, 0.2427], ["O", "2i", 0.0575, 0.6909, 0.4137], ["O", "2i", 0.1466, 0.8822, 0.4573], ["O", "2i", 0.1676, 0.0463, 0.9507], ["O", "2i", 0.2467, 0.4112, 0.4182], ["O", "2i", 0.2855, 0.0049, 0.6992], ["O", "2i", 0.4366, 0.0994, 0.3411], ["N", "2i", 0.1788, 0.5988, 0.908], ["H", "2i", -0.0004, 0.1812, 0.1106], ["H", "2i", 0.1453, 0.5113, 0.4095], ["H", "2i", 0.172, 0.0432, 0.8484], ["H", "2i", 0.1878, 0.7286, 0.045], ["H", "2i", 0.1686, 0.4372, 0.8016], ["H", "2i", 0.2749, 0.5022, 0.1196], ["H", "2i", 0.2619, 0.0553, 0.1859], ["H", "2i", 0.2696, 0.3342, 0.9745], ["H", "2i", 0.3897, 0.644, -0.0346], ["H", "2i", 0.3772, 0.46, 0.804], ["H", "2i", 0.4527, 0.7821, 0.5238]], "relaxed_in": "r²SCAN+rVV10", "before_relaxation": {"source": "a measured one from the Crystallography Open Database", "space_group": "P-1", "cell": {"a": 8.333, "b": 8.679, "c": 9.939, "alpha": 70.52, "beta": 84.46, "gamma": 73.72}, "sites": [["Ca", "2i", 0.1735, 0.1366, 0.4575], ["C", "2i", 0.0429, 0.7233, 0.8591], ["C", "2i", 0.1692, 0.7321, 0.4574], ["C", "2i", 0.2439, 0.6122, 0.0498], ["C", "2i", 0.2587, 0.4752, 0.864], ["C", "2i", 0.3377, 0.0287, 0.9546], ["C", "2i", 0.3415, 0.6131, 0.4761], ["C", "2i", 0.3668, 0.0348, 0.0865], ["C", "2i", 0.3692, 0.4527, 0.4617], ["C", "2i", 0.4511, 0.9765, 0.7241], ["C", "2i", 0.4733, 0.6586, 0.5149], ["C", "2i", 0.4736, 0.9917, 0.8658], ["O", "2i", 0.0243, 0.2717, 0.2455], ["O", "2i", 0.0497, 0.6791, 0.4385], ["O", "2i", 0.1459, 0.8772, 0.4654], ["O", "2i", 0.1771, 0.0608, 0.9147], ["O", "2i", 0.2425, 0.4032, 0.4248], ["O", "2i", 0.303, 0.0239, 0.6772], ["O", "2i", 0.4236, 0.0811, 0.3404], ["N", "2i", 0.1763, 0.6091, 0.9217], ["H", "2i", 0.0048, 0.191, 0.1012], ["H", "2i", 0.1545, 0.4766, 0.4207], ["H", "2i", 0.1758, 0.0576, 0.8332], ["H", "2i", 0.1761, 0.7069, 0.0765], ["H", "2i", 0.1874, 0.4723, 0.795], ["H", "2i", 0.244, 0.509, 0.1258], ["H", "2i", 0.2761, 0.0574, 0.1458], ["H", "2i", 0.2822, 0.3687, 0.9396], ["H", "2i", 0.3562, 0.6228, 0.0317], ["H", "2i", 0.3614, 0.4952, 0.8189], ["H", "2i", 0.4551, 0.7649, 0.5251]]}}, "measured": ["Measured at 295 K: a = 8.333 Å, b = 8.679 Å, c = 9.939 Å, α = 70.52°, β = 84.46° and γ = 73.72° (Liang et al., Crystal Growth & Design, 2011; COD 4500149). The relaxed volume is 7.7% smaller. In the measured cell, the relaxed fractional coordinates put the farthest atom 0.68 Å from its measured place."], "notes_on_the_results": {"notes": ["DFT reaches this structure both by itself and after a learned potential has taken the relaxation's first steps. No distortion of lower symmetry was looked for, except any that an order of spins or orbitals brings, so the crystal may be unstable against one.", "Its volume ends 8% smaller than in the measured structure from which it began.", "Through its 7 O, Ca shares an edge with 1 Ca. That count leaves out C and N.", "No moments survive from a start with parallel spins.", "The band gap is indirect, from the zone-boundary point k = (0.5, 0.5, 0.5) to Γ. The least direct gap lies at Γ. Here k is in the reciprocal axes of the conventional cell."]}, "run_times": {"relaxation_and_ground_state": ["The learned potential PET-MAD, first guess at the structure, which DFT may not use (62 atoms): 41 s on 4 vCPUs (AMD EPYC).", "r²SCAN+rVV10 single point, 3 runs (62 atoms): from 20 s (18 k-points, spin-polarised) to 37 s (80 k-points) on 16 vCPUs (AMD EPYC), summing to 78 s.", "r²SCAN+rVV10 relaxation, 4 runs (62 atoms): from 11 s (12 k-points, 2 steps) to 42 s (12 k-points, 16 steps) on 16 vCPUs (AMD EPYC), summing to 1.8 min.", "r²SCAN+rVV10 single point with band energies, 2 runs (62 atoms, 18 k-points): 18 s (bands at 30 k-points) and 36 s (bands at 97 k-points) on 16 vCPUs (AMD EPYC).", "Together these used 67 vCPU-minutes."]}}